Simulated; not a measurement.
{"formula": "MgAg5Ga6", "space_group": "C2/m", "property": "Bader charges", "method": {"name": "r²SCAN, with Bader's analysis of the density", "program": "our DFT code", "known_error": "In our tests on over 100 crystals, our DFT code's and VASP's mean charges of an element differed by 0.01 e in the median, and by about 0.3 e at most, in perchlorates, where our DFT code's match a calculation with all the electrons."}, "notes": ["Sites are numbered by element in the order of the structure's list, and are given only where an element's atoms differ by 0.05 e or more.", "A Bader charge is not an oxidation state: in a salt it's usually smaller, and in an alloy it also counts how the atoms share the space.", "Our own script averages the atoms' charges, and gives any maximum of the density on a bond between two like atoms of a non-metal or metalloid to those atoms.", "Electrons between the atoms, as in an electride, count as an atom's unless the density has a maximum there."], "values": {"mean_charges_e": {"Mg": 1.57, "Ag": -0.27, "Ga": -0.03}, "charges_of_unlike_sites_e": {"Ag1": -0.17, "Ag2": -0.26, "Ag3": -0.35}, "mean_basin_volumes_Å3": {"Mg": 6.2, "Ag": 19.0, "Ga": 17.6}}, "structure": {"cell": {"a": 9.124, "b": 8.916, "c": 5.184, "beta": 101.23}, "sites": [["Mg", "2a", 0, 0, 0], ["Ag", "2d", 0, 0.5, 0.5], ["Ag", "4g", 0, 0.3313, 0], ["Ag", "4h", 0, 0.1667, 0.5], ["Ga", "4i", 0.2528, 0, 0.738], ["Ga", "8j", 0.2457, 0.3323, 0.7512]], "relaxed_in": "r²SCAN", "starting_structure": "a calculated one from the Alexandria database"}, "ground_state": {"method": "r²SCAN", "program": "our DFT code", "energy_above_hull_meV_per_atom": 60, "magnetic_order": "none"}, "run_times": {"this_property": ["Our DFT code, r²SCAN single point with Bader charges (12 atoms, 500 k-points): 19 s on 16 vCPUs (AMD EPYC)."]}}